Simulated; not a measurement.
{"formula": "Mg2V2O7", "space_group": "C2/c", "property": "band gap under pressure", "method": {"name": "r²SCAN, from cells of slightly less and more volume with the shape and atoms relaxed, at 0 K", "program": "dft", "known_error": "In our tests of r²SCAN on nine mostly stiff crystals without moments, the gap's dE/d ln V was on average 1.0 eV from the measured one and its dE/dP 7 meV per GPa, though a soft crystal's error per GPa can be many times that."}, "notes": ["The remaining notes are on the crystal's structure and ground state.", "In our tests on thirteen oxides of pentavalent V, the gap in r²SCAN was from 13% narrower than the measured one to 30% wider, and more often wider."], "caution": "Some of these results are doubtful; see the notes after them.", "structure": {"cell": {"a": 7.51, "b": 8.291, "c": 10.124, "beta": 111.64}, "sites": [["Mg", "8f", 0.1764, 0.0742, 0.4792], ["V", "8f", 0.2413, 0.2609, 0.7926], ["O", "4e", 0, 0.6781, 0.25], ["O", "8f", 0.1112, 0.094, 0.1042], ["O", "8f", 0.2203, 0.2638, 0.3628], ["O", "8f", 0.2221, 0.4105, 0.1177]], "relaxed_in": "r²SCAN", "starting_structure": "a guess, made by putting other elements into another crystal's structure, and relaxing or resizing it with learned potentials"}, "values": {"gap_slope_with_pressure_meV_per_GPa": 33.3, "gap_slope_with_log_volume_eV": -1.64, "least_direct_gap_slope_with_log_volume_eV": -0.65, "hydrostatic_bulk_modulus_GPa": 49.3}, "ground_state": {"method": "r²SCAN", "program": "dft", "energy_above_hull_meV_per_atom": 9, "band_gap_eV": 3.51, "magnetic_order": "none"}, "notes_on_the_results": {"notes": ["With 2% less and more volume (steps of 0.02 in ln V), and the shape and atoms relaxed, the pressure changes by +0.93 and −1.04 GPa, which is a bulk modulus of 49.3 GPa. Each 1% of volume changes a by 0.78%, b by 0.06% and c by 0.15%, and the angles too.", "The r²SCAN gap changes by +33 meV when squeezed and by −32 meV when stretched, so dE/d ln V is −1.64 eV and dE/dP is 33.3 meV per GPa.", "The least direct gap changes by +11 meV when squeezed and by −15 meV when stretched, so its dE/d ln V is −0.65 eV and its dE/dP is 13.2 meV per GPa.", "A slope of under 1 eV in the volume is within the method's error, so even its sign is unsure.", "The remaining notes are on the crystal's structure and ground state.", "The crystal lies 9 meV per atom above another structure of this formula, a measured one (COD 9009746) in space group P2_1/c."]}, "run_times": {"this_property": ["r²SCAN relaxation in a fixed cell, 9 runs (22 atoms, 144 k-points): from 15 s (1 step) to 73 s (4 steps) on 16 vCPUs (AMD EPYC), summing to 5.8 min.", "r²SCAN single point with band energies, 3 runs (22 atoms, 30 k-points): from 8 s to 12 s (both of those: bands at 54 k-points) on 16 vCPUs (AMD EPYC), summing to 29 s.", "Together these used 1.7 vCPU-hours."]}}